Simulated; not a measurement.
{"formula": "Ca2Ir3PdGe4", "space_group": "P-4m2", "property": "orbital make-up of the electronic states", "method": {"name": "r²SCAN, with Löwdin's projections of the states", "program": "our DFT code", "known_error": "In our tests on 61 crystals, our DFT code and VASP agreed within 0.05 eV on a centre and 1 point on a share nine times in ten, but another choice of orbitals often changes a share by 10 to 60% of itself, and typically moves a centre by 0.1 eV, or by 0.3 for an early metal's d and 0.7 for a metal's p."}, "notes": ["Our DFT code projects the states on free atoms' orbitals, made orthogonal by Löwdin's method, and our own script averages over energy, so counts and shares are approximate.", "A shell's centre is the mean energy of the middle 80% of its filled states, over all its element's atoms, and its marks are the means around their 10% and 90% points. Its count includes its share of the bonds, so a formally empty shell has one too.", "Energies are from the Fermi level, and states are counted down to −12 eV, or −17 for Ge 4s and Ge 4p. A shell may have gaps between its marks, so its centre is a mean and needn't be a level. Weight in a distant band can pull a mark far out, and the centre too.", "Densities of states are of both spins, and are converged to about 5%, except beside narrow peaks and in dips. Those at the Fermi level are averaged over about 0.1 eV, so beside a steep edge they take in its tail.", "The rest of the states lies in shells that aren't named, such as most elements' outer s, or in no orbital, as between the atoms. Most metals' empty p shells aren't projected on, so their neighbours' counts and shares take in part of that weight.", "The empty d shell of Ca is projected on for the shares, and not for the counts.", "The d shell of Ca is wide enough to take in part of the neighbours' states, so its weight at the Fermi level can be too high.", "These states are calculated without spin–orbit coupling, which would split Ir 5d."], "values": {"filled_shells": {"Ir 5d": {"electrons_per_atom": 8.2, "centre_eV": -3.07, "lower_mark_eV": -5.4, "upper_mark_eV": -1.3}, "Pd 4d": {"electrons_per_atom": 9.3, "centre_eV": -3.93, "lower_mark_eV": -5.5, "upper_mark_eV": -2.3}, "Ge 4s": {"electrons_per_atom": 1.5, "centre_eV": -9.43, "lower_mark_eV": -11.2, "upper_mark_eV": -3.7}, "Ge 4p": {"electrons_per_atom": 2.9, "centre_eV": -3.99, "lower_mark_eV": -6.6, "upper_mark_eV": -0.8}}, "states_at_the_fermi_level_per_eV_per_atom": 0.57, "mean_states_per_eV_per_atom_in_ranges_from_the_fermi_level": {"−1.5 to 0 eV": 0.42, "−0.3 to 0 eV": 0.48, "0 to 0.3 eV": 0.54, "0 to 1.5 eV": 0.46}, "shares_at_the_fermi_level_percent": {"Ir 5d": 33, "Ge 4p": 32, "Ca 3d": 15, "Pd 4d": 6, "Ge 4s": 4, "the rest": 10}, "states_at_the_fermi_level_per_eV_per_atom_of_its_element": {"Ca 3d": 0.44, "Ir 5d": 0.63, "Pd 4d": 0.35, "Ge 4s": 0.054, "Ge 4p": 0.47}}, "structure": {"cell": {"a": 4.223, "c": 10.175}, "sites": [["Ca", "2g", 0, 0.5, 0.2548], ["Ir", "1a", 0, 0, 0], ["Ir", "2g", 0, 0.5, 0.6282], ["Pd", "1b", 0.5, 0.5, 0], ["Ge", "1c", 0.5, 0.5, 0.5], ["Ge", "1d", 0, 0, 0.5], ["Ge", "2g", 0, 0.5, 0.8675]], "relaxed_in": "r²SCAN", "starting_structure": "a calculated one from the Alexandria database"}, "ground_state": {"method": "r²SCAN", "program": "our DFT code", "energy_above_hull_meV_per_atom": 51, "magnetic_order": "none"}, "notes_on_the_results": {"notes": ["Within 1.5 eV of the Fermi level the density of states, per eV and atom and averaged over about 0.1 eV, is highest (0.57) at the Fermi level. Within 1.5 eV of the Fermi level it is lowest (0.31) at the upper end of that range."]}, "run_times": {"this_property": ["Our DFT code, r²SCAN single point with density of states, 2 runs (10 atoms, 324 k-points, 1,792-point k-mesh for the density of states): 28 to 32 s each on 16 vCPUs (AMD EPYC).", "Of these, the runs added for the analysis of the shells (methods run: r²SCAN) used 8.5 vCPU-minutes.", "Of these, the runs added for the analysis of the Fermi level (methods run: r²SCAN) used 7.5 vCPU-minutes.", "A calculation may also rest on runs that weren't added for it."]}}